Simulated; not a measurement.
{"step": "CNH* → CN* + H*", "face": "TaSi₂(10-12)", "about": "Part of a network of reactions for the thermal atomic layer deposition of TaSi2 on itself. The slab was cut from the crystal at rev-vdW-DF2's lattice (a = 4.800, c = 6.586 Å), and is 7.6 Å thick, with its lowest 52% of atoms held and Si outermost. In rev-vdW-DF2 it had the lowest surface energy of 24 endings of 6 low-index faces that aren't polar, each in its smallest cell, at chemical potentials midway between those of the film's equilibria with its two neighbouring solids. In rev-vdW-DF2's tests of this slab with Cl, CO and an adatom, a finer k-mesh than the energies' moved an energy of adsorption by up to 0.009 eV (0.6%), a wider cell (where the site was the same) by 0.01 eV (0.7%), and more held layers by 0.06 eV (3.8%), where the percentages are of those energies' mean size.", "method": "Plane-wave PAW DFT in our DFT code. rev-vdW-DF2 made the structures and vibrations, from starts that learned potentials proposed, and r²SCAN+rVV10, optB88-vdW and RPBE are single points on those structures. optB88-vdW is close kin to rev-vdW-DF2, so their agreement shows little, and RPBE has no dispersion, so it binds large fragments too weakly. A star marks what is adsorbed. Each fragment is alone in its cell on a clean face, where a film that grows is crowded and rough. Energies are electronic, with no zero-point energy unless they say so. The slab is Ta27Si60, with its lowest 45 atoms held, in a cell of 1.53 nm² by 22.5 Å, with a dipole correction. Its k-mesh is 2×2 shifted for structures and 3×3 shifted for energies, which are extrapolated from a Gaussian smearing of 0.2 eV. Each energy had a search for lower electronic states. rev-vdW-DF2's also tested for a magnet, and the other methods have spin only where it found one. Wavenumbers are with the slab held still, so by the reduced mass the stretch of a bond to one of its atoms is too low, by up to about half where that atom is much the lighter. Reactants and products are each at their lowest found, and apart, from runs that aren't among those timed here. Atoms count as bonded within 1.22 times the sum of their covalent radii plus 0.1 Å, and hollows of different stacking aren't told apart.", "search": "The learned potential PET-MAD began 18 scans and 40 guesses with the bonds half made, and refined the lowest, which it also tried at 24 other places. Another learned potential climbed from 32 copies of the lowest tops. A second search began from a low pose of CNH* that DFT had relaxed, and DFT also tried pulling that apart. DFT tried 2 of the lowest paths, and a lower one may exist. Moves between sites and conformers are taken to be faster than the step. One calculator jumped between all these structures, which is the likely cause of any warning on its trajectory's energy.", "known_errors": ["Against 15 barriers of small molecules on Ru, Rh, Ir and NiAl, derived from measurements (three are those of functionals that match molecular beams, one of them RPBE), the mean absolute error was 0.41 eV (46% of the mean size) in rev-vdW-DF2, 0.50 (55%) in r²SCAN+rVV10, 0.35 (39%) in optB88-vdW and 0.16 (18%) in RPBE. On average rev-vdW-DF2 put the 7 from the gas 0.56 eV (77%) too low, the 5 splittings on the surface 0.29 eV (31%) too low and the 3 recombinations 0.28 eV (22%) too high. In rev-vdW-DF2, 29 differences between them of over 0.2 eV (0.87 on average) were 58% off, and 86% had the right sign. So rev-vdW-DF2 missed our pass mark (0.2 eV and 25%, with differences under 50% off and 85% right in sign). RPBE met it. Trends between faces are barely tested. No measured case had a halogen, a precursor or a large ligand, or was on Mo or a silicide.", "A random 162 steps were searched again on PET-MAD alone, about three times as hard and from another seed. In rev-vdW-DF2 its top was over 0.1 eV lower (about 14% of a typical barrier) in 24, and that much higher in 11. Only 10 of the lower ones were converged saddles that lead to the products, and those were at most 0.5 eV lower.", "As a test of the program alone, VASP made r²SCAN+rVV10 single points on the same structures for 1099 steps of smaller fragments without spin. Its barriers differed from our DFT code's by a mean 0.004 eV (0.6% of their mean size), and by at most 0.03."], "outcome": "The top is a saddle that was converged on DFT's forces, with a negative curvature along its mode. DFT relaxations from its two sides gave the structures before and after it. Those could stop at 0.05 eV/Å, so either may be a shelf and no true minimum.", "top_above_the_reactants_eV": {"rev-vdW-DF2": 1.34, "r²SCAN+rVV10": 1.4, "optB88-vdW": 1.33, "RPBE": 1.3, "range": "0.10 eV, 7% of their mean size (0.07 eV without RPBE)"}, "reaction_energy_eV": {"rev-vdW-DF2": 0.28, "r²SCAN+rVV10": 0.23, "optB88-vdW": 0.22, "RPBE": 0.32, "range": "0.10 eV, 38% of their mean size (0.06 eV without RPBE)", "signs": "agree"}, "rates": {"about": "By transition-state theory, at kT/h over the highest in free energy of the top and the two sides, with no tunnelling, diffusion or count of equivalent paths. Where two fragments meet, a constant is per site, and is to be multiplied by both coverages. The adsorbate's atoms vibrate harmonically on a rigid slab, with imaginary modes and those under 50 cm⁻¹ raised to that, which understates the entropy of what is loosely bound.", "°C": [200, 300, 400], "forward": {"rev-vdW-DF2_zero_point_change_to_the_top_eV": -0.23, "rev-vdW-DF2_prefactor_over_the_top_at_300_°C_per_s": "3.8e+13", "log10_rate_constant_per_s": {"rev-vdW-DF2": [1.7, 3.8, 5.4], "r²SCAN+rVV10": [1.0, 3.3, 4.9], "optB88-vdW": [1.7, 3.9, 5.5], "RPBE": [2.1, 4.2, 5.7], "range": [1.1, 0.9, 0.8], "range_without_RPBE": [0.7, 0.6, 0.6]}}, "backward": {"rev-vdW-DF2_zero_point_change_to_the_top_eV": -0.07, "rev-vdW-DF2_prefactor_over_the_top_at_300_°C_per_s": "1.4e+13", "log10_rate_constant_per_s": {"rev-vdW-DF2": [2.6, 4.5, 5.8], "r²SCAN+rVV10": [1.4, 3.5, 5.0], "optB88-vdW": [2.0, 4.0, 5.4], "RPBE": [3.5, 5.2, 6.4], "range": [2.1, 1.7, 1.4], "range_without_RPBE": [1.2, 1.0, 0.8]}}}, "in_rev-vdW-DF2": {"apart": {"CNH*": "C to 2 Si and 1 Ta; N to 1 Si and 1 Ta", "CN*": "C to 2 Ta; N to 1 Si and 1 Ta", "H*": "H to 1 Si and 1 Ta"}, "along_the_path": {"before": {"eV_against_the_top_on_the_structures_mesh": -1.0, "parting_N2–H3_Å": 1.02, "bonded": "C to 1 Si and 2 Ta; N to 1 Ta"}, "top": {"eV_against_the_top_on_the_structures_mesh": 0.0, "parting_N2–H3_Å": 1.35, "bonded": "C to 1 Si and 2 Ta; N to 1 Ta; H to 1 Ta"}, "after": {"eV_against_the_top_on_the_structures_mesh": -0.84, "parting_N2–H3_Å": 2.77, "bonded": "C to 1 Si and 2 Ta; N to 1 Ta; H to 1 Si"}}, "at_the_top": {"bonds_to_the_slab_Å": {"C1–Si(s)": [2.08], "C1–Ta(s)": [2.14, 2.39], "N2–Ta(s)": [2.27], "H3–Ta(s)": [2.06]}, "own_bonds_Å": {"C1–N2": 1.26, "N2–H3": 1.35}, "bader_charge_e": -1.26, "bader_charges_e": {"C1": -0.17, "N2": -1.14, "H3": 0.05}, "work_function_eV": {"clean": 4.94, "with_it": 4.95}, "d_band_centre_of_the_bonded_atoms_when_clean_eV": 0.59, "largest_move_of_a_slab_atom_Å": 1.08, "wavenumbers_cm-1": "1281i 174 318 337 360 429 806 1190 1499", "structure_Å": "C1 0.00 0.00 0.07; N2 1.00 -0.11 0.83; H3 1.93 0.84 0.58; Ta(s) -1.06 0.90 -1.55; Ta(s) 2.01 -0.21 -1.20; Si(s) -1.44 -1.49 -0.11"}}, "notes_on_the_results": {"doubts": ["CN* moves an atom of the slab by 1.36 Å, so it doesn't simply lie on the face as that was cut.", "The top moves an atom of the slab by 1.08 Å, so it doesn't simply lie on the face as that was cut."]}, "run_times": ["a search for a fragment's poses with the learned potential PET-MAD (90 atoms): 174 s on 16 vCPUs (AMD EPYC).", "a search for a step's saddles with the learned potential PET-MAD, 2 runs (90 atoms): 886 to 1,034 s each on 16 vCPUs (AMD EPYC).", "rev-vdW-DF2 search for a saddle and its ends in our DFT code, with the learned potential PET-MAD choosing the steps, 3 runs (90 atoms): 777 to 5,747 s each on 16 vCPUs (AMD EPYC, Intel Xeon).", "rev-vdW-DF2 relaxation of a slab in our DFT code (87 atoms): 36 s on 16 vCPUs (AMD EPYC).", "rev-vdW-DF2 single point on a slab in our DFT code, with a search for lower electronic states, 3 runs (87 to 90 atoms): 24 to 279 s each on 16 vCPUs (AMD EPYC).", "r²SCAN+rVV10 single point on a slab in our DFT code, with a search for lower electronic states, 2 runs (87 to 90 atoms): 109 to 164 s each on 16 vCPUs (AMD EPYC).", "optB88-vdW single point on a slab in our DFT code, with a search for lower electronic states, 2 runs (87 to 90 atoms): 45 to 167 s each on 16 vCPUs (AMD EPYC, Intel Xeon).", "RPBE single point on a slab in our DFT code, with a search for lower electronic states, 2 runs (87 to 90 atoms): 39 to 50 s each on 16 vCPUs (AMD EPYC).", "searches for saddles and their ends with a learned potential, and not DFT (90 atoms): 6 s on one shared H100.", "rev-vdW-DF2 force constants of an adsorbate by finite differences in our DFT code (90 atoms): 553 s on 16 vCPUs (Intel Xeon)."]}